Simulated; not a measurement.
{"formula": "Ba4Al3Ge", "space_group": "Pmm2", "property": "plasma frequency and Fermi velocity", "method": {"name": "r²SCAN", "program": "The DFT code and BoltzTraP2 26.3.1", "known_error": "In our tests on 28 metals, its plasma frequencies missed the measured ones by 13% in the median and were mostly too high, most of all in the magnets Fe and FeSn, at 1.7 and 2.6 times the measured."}, "notes": ["BoltzTraP2 interpolated the bands from 1856 irreducible k-points. The sums over the Fermi surface are at 300 K, without spin–orbit coupling. The plasma frequency is Drude's, unscreened. All electrons are taken to have one mean free path λ, which isn't calculated. Correlations that make electrons heavier are left out.", "These are the figures of the magnetic order that is given, and can change much with that order."], "caution": "The crystal's structure or ground state is in some doubt; see the notes after the results.", "values": {"plasma_frequency_eV": 0.79, "rms_fermi_velocity_1e5_m_per_s": 1.69, "resistivity_times_mean_free_path_1e-16_ohm_m2": 151, "lowest_plasma_frequency_eV": 0.64, "highest_plasma_frequency_eV": 1.02, "resistivity_times_mean_free_path_along_best_axis_1e-16_ohm_m2": 107, "resistivity_times_mean_free_path_along_worst_axis_1e-16_ohm_m2": 199}, "structure": {"cell": {"a": 4.528, "b": 5.033, "c": 12.971}, "sites": [["Ba", "1a", 0, 0, 0], ["Ba", "1b", 0, 0.5, 0.4925], ["Ba", "1c", 0.5, 0, 0.2681], ["Ba", "1d", 0.5, 0.5, 0.7895], ["Al", "1a", 0, 0, 0.6967], ["Al", "1b", 0, 0.5, 0.1889], ["Al", "1c", 0.5, 0, 0.5849], ["Ge", "1d", 0.5, 0.5, 0.0736]], "relaxed_in": "r²SCAN", "starting_structure": "a calculated one from the Alexandria database"}, "ground_state": {"method": "r²SCAN", "program": "dft", "energy_above_hull_meV_per_atom": 79, "magnetic_order": "antiferromagnetic"}, "notes_on_the_results": {"notes": ["The plasma frequency is 1.02 eV along a, 0.64 along b and 0.64 along c, with a root mean square of 0.79. On their own k-mesh, these sums have 0.31 states per eV and atom at the Fermi level.", "The resistivity times λ is 107 × 10⁻¹⁶ Ω m² along a, 185 along b and 199 along c, with a harmonic mean of 151.", "The remaining notes are on the crystal's structure and ground state.", "Only some starts reach its moments, and DFT often gives such a metal moments that the real one lacks, so this one's may not be real."]}, "run_times": {"this_property": ["r²SCAN single point with band energies, 11 runs (16 atoms, 144 k-points, spin-polarised): from 96 s (bands at 39 k-points) to 3.8 min (bands at 619 k-points) on 16 vCPUs (AMD EPYC), summing to 28 min.", "BoltzTraP2, band interpolation and Boltzmann transport, 5 runs (16 atoms): from 3 s (22 bands, 270 irreducible k-points) to 17 s (22 bands, 1,856 irreducible k-points) on 4 vCPUs (AMD EPYC), summing to 34 s.", "Together these used 7.6 vCPU-hours."]}}